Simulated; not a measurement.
{"formula": "C13H16Ru", "space_group": "P-1", "property": "spin–orbit splittings at the band edges", "method": {"name": "r²SCAN with spin–orbit coupling", "program": "dft", "known_error": "In our tests on 11 semiconductors with no atom heavier than tellurium, r²SCAN's split-off energies were typically 5% under the measured ones (in Carrier and Wei, arXiv:cond-mat/0403409), while its gaps are usually too narrow, and its spin splittings have had only one test against measurement (Sakano et al., arXiv:1205.3005)."}, "notes": ["The bands, and so the gap, were made self-consistent with spin–orbit coupling, with no atom moved.", "The crystal has an inversion, which with time reversal keeps every level twofold, so no band's spins are split.", "Coordinates of k are in the reciprocal axes of the conventional cell.", "The remaining notes are on the crystal's structure and ground state.", "In a crystal of molecules, the gap in r²SCAN+rVV10 was typically 35 to 45% narrower than by G₀W₀ in our tests."], "structure": {"cell": {"a": 7.555, "b": 8.201, "c": 8.397, "alpha": 90.34, "beta": 108.79, "gamma": 92.28}, "sites": [["Ru", "2i", 0.2287, 0.2423, 0.2642], ["C", "2i", 0.0111, 0.9415, 0.8001], ["C", "2i", 0.0099, 0.3017, 0.3773], ["C", "2i", 0.0777, 0.7893, 0.7733], ["C", "2i", 0.1453, -0.006, 0.3257], ["C", "2i", 0.164, 0.2375, 0.5034], ["C", "2i", 0.2197, 0.8351, 0.2936], ["C", "2i", 0.2262, 0.0812, 0.4797], ["C", "2i", 0.244, 0.4453, 0.1053], ["C", "2i", 0.2607, 0.3885, 0.9389], ["C", "2i", 0.3859, 0.2421, 0.9643], ["C", "2i", 0.4035, 0.4493, 0.2551], ["C", "2i", 0.4355, 0.186, 0.1449], ["C", "2i", 0.4919, 0.6946, 0.7218], ["H", "2i", 0.0379, 0.5782, 0.608], ["H", "2i", 0.0764, 0.0098, 0.9165], ["H", "2i", 0.1204, 0.3557, 0.8533], ["H", "2i", 0.1529, 0.7331, 0.3397], ["H", "2i", 0.1447, 0.5402, 0.0949], ["H", "2i", 0.1921, 0.7383, 0.8712], ["H", "2i", 0.2334, 0.3073, 0.6181], ["H", "2i", 0.1917, 0.8145, 0.1591], ["H", "2i", 0.344, 0.0315, 0.5755], ["H", "2i", 0.3162, 0.4887, 0.8797], ["H", "2i", 0.3163, 0.1416, 0.878], ["H", "2i", 0.3703, 0.8323, 0.3571], ["H", "2i", 0.3755, 0.7129, 0.6085], ["H", "2i", 0.4354, 0.545, 0.3514], ["H", "2i", 0.4857, 0.7253, 0.0656], ["H", "2i", 0.4955, 0.0663, 0.1668]], "relaxed_in": "r²SCAN+rVV10", "starting_structure": "a measured one from the Crystallography Open Database"}, "values": {"r²SCAN_gap_without_the_coupling_eV": 3.39, "r²SCAN_gap_with_the_coupling_eV": 3.37, "valence_top_at": "zone-boundary point k = (0.5, 0, −0.5)", "conduction_bottom_at": "near k = (0.13, 0.08, 0.08)", "valence_spin_splitting_meV": 0, "valence_spin_splitting_coefficient_α_eV_Å": 0, "conduction_spin_splitting_meV": 0, "conduction_spin_splitting_coefficient_α_eV_Å": 0}, "ground_state": {"method": "r²SCAN+rVV10", "program": "dft", "energy_above_hull_meV_per_atom": 162, "magnetic_order": "none"}, "notes_on_the_results": {"notes": ["Without the coupling, the valence edge at the zone-boundary point k = (0.5, 0, −0.5) has three levels within 168 meV. With it, the second pair of levels there lies 90 meV lower than the first, and the third 201 meV lower. The closest fit to one threefold level has a split-off energy of 96 meV. That doesn't count as a value, since without the coupling another level lies only 124 meV beyond them, and may be among those pairs.", "Without the coupling, the conduction edge isn't a threefold level that lies clear of the other bands, so it gets no split-off energy."]}, "run_times": {"this_property": ["r²SCAN single point, 2 runs (60 atoms): 7 s (3×3×3 k-mesh) and 25 s (80 k-points) on 16 vCPUs (AMD EPYC).", "r²SCAN single point with band energies, 2 runs (60 atoms, 3×3×3 k-mesh): 15 s (bands at 39 k-points) and 21 s (bands at 107 k-points) on 16 vCPUs (AMD EPYC).", "r²SCAN+SOC single point with band energies (60 atoms, 3×3×3 k-mesh, with a search for the band edges over many further k-points): 26 s on 16 vCPUs (AMD EPYC).", "Together these used 25 vCPU-minutes."]}}